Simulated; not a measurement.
{"formula": "Sr3CaMn2O8", "space_group": "P4mm", "property": "refractive index and optical absorption", "method": {"name": "r²SCAN+U by independent particles, moved to HSE06's gap, without excitons, local fields, phonons or spin–orbit coupling", "program": "dft", "known_error": "We have no test on magnets, and in our tests on 54 other crystals with direct gaps over 1.2 eV, it missed the refractive index measured below the gap by 3% on average."}, "notes": ["In a magnet one shift for all transitions is crude, and those within an ion's own shell, which colour many such crystals, are missing.", "The onsets share the error of HSE06's gap. In our tests on 44 magnetic insulators of 3d metals, HSE06 missed the measured gap, mostly an edge of absorption, by 0.7 eV on average, and was usually too wide.", "The remaining notes are on the crystal's structure and ground state.", "In our tests on oxides, the gap in r²SCAN with a U missed measured ones by 0.5 eV on average, and was about as often too wide as too narrow.", "r²SCAN+U can choose the wrong magnetic order, or give one to a crystal that really has none."], "structure": {"cell": {"a": 3.765, "c": 12.336}, "sites": [["Sr", "1a", 0, 0, 0], ["Sr", "1a", 0, 0, 0.292], ["Sr", "1b", 0.5, 0.5, 0.5061], ["Ca", "1b", 0.5, 0.5, 0.7916], ["Mn", "1a", 0, 0, 0.6535], ["Mn", "1b", 0.5, 0.5, 0.1448], ["O", "1a", 0, 0, 0.4952], ["O", "1a", 0, 0, 0.8066], ["O", "1b", 0.5, 0.5, 0.3029], ["O", "1b", 0.5, 0.5, 0.9855], ["O", "2c", 0.5, 0, 0.1457], ["O", "2c", 0.5, 0, 0.6557]], "relaxed_in": "r²SCAN+U (U = 1.7 eV on Mn)", "starting_structure": "a calculated one from the Materials Project"}, "values": {"refractive_index_at_long_wavelengths": 2.21, "electronic_permittivity": 4.89, "refractive_index_at_589_nm": 2.36, "refractive_index_at_589_nm_by_polarisation": {"across c": 2.37, "along c": 2.33}, "birefringence_at_long_wavelengths": 0.008, "birefringence_at_589_nm": 0.047, "abbe_number": null, "onset_of_direct_absorption_at_1_per_μm_eV": 2.61, "onset_above_band_gap_eV": 0.22, "onset_of_direct_absorption_at_10_per_μm_eV": 3.26, "direct_absorption_at_589_nm_per_μm": 0, "efficiency_of_an_ideal_solar_cell_0.5_μm_thick_by_direct_absorption_percent": 10.2}, "ground_state": {"method": "r²SCAN+U", "program": "dft", "energy_above_hull_meV_per_atom": 14, "magnetic_order": "antiferromagnetic"}, "notes_on_the_results": {"notes": ["Every transition is moved up by 1.14 eV, which makes the least direct gap 2.39 eV, as in HSE06. That is also its band gap.", "The transition across r²SCAN+U's least direct gap is forbidden or nearly so: its Kane energy 2|p|²/m is under 0.01 eV. The first transition at that point whose mean Kane energy is 1 eV or more lies 0.25 eV higher.", "Some polarisation reaches 1 per μm at 2.58 eV, and at 3.12 eV all of them do, a spread of 0.54 eV. By axis, it is first reached at 2.59 eV across c and 3.12 eV along c.", "Up to 9 eV, the mean ε₂, smoothed, has peaks of 3.9 at 4.0 eV, 5.3 at 5.5 eV, 4.5 at 6.8 eV and 3.9 at 8.2 eV.", "The mean index rises by 0.2042 from 656 to 486 nm, for an Abbe number of 6.7, which doesn't count, since the crystal absorbs at or near those wavelengths.", "Sunlight (AM1.5G) offers 7.6 mA/cm² above the band gap of 2.39 eV, of which a film 500 nm thick on a mirror, with no reflection at its front, absorbs 5.3. With only the radiative loss of a perfect absorber with that gap, a film's efficiency would be 10.2%."]}, "run_times": {"this_property": ["HSE06 single point with band energies (28 atoms, 18 k-points, bands at 7 k-points, spin-polarised): 1.7 min on 16 vCPUs (AMD EPYC).", "r²SCAN+U single point with independent-particle optics, 2 runs (28 atoms, 100 k-points, spin-polarised): 44 s (1 k-point for the optics, 96 empty bands) and 33 min (138 empty bands) on 16 vCPUs (AMD EPYC).", "Together these used 9.5 vCPU-hours."]}}